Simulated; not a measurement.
{"formula": "Cs3Pr2PmS6", "space_group": "C2/m", "property": "point defect", "of": {"defect": "Ba on Cs's site", "site": ["Cs", "4g", 0, 0.3327, 0]}, "method": {"name": "HSE06 supercell at one k-point, with the atoms held where r²SCAN+rVV10 left them after a search in PBEsol, and corrected for its size", "program": "VASP 6.6.1, with our DFT code for the band gap and the permittivities, and pydefect 0.10.1 for the correction"}, "notes": ["Charges from +1 to −1 were calculated, in a supercell of 48 atoms whose images lie 11.9 Å apart. There, at one mean-value k-point, away from Γ, VASP relaxed eleven defect structures with PBEsol, and then, with r²SCAN+rVV10, the best at each charge that the defect held. A relaxation stops, often at its first step in the second functional, once it is predicted to gain under 4 meV more in the first or 8 meV in the second, and that gain is counted. One that runs out of steps may have up to 50 meV left. The size correction (after Kumagai and Oba) uses a static permittivity of 8.7 to 14.4 by axis. Of two sites it is on the one that is lowest at a charge of +1, by 0.00 eV in PBEsol. Its other charges were started only there, and on another site its levels may differ.", "Only the nearest neighbours are listed, so longer bonds may be left out.", "The remaining notes are on the crystal's structure and ground state.", "Pr and Pm are calculated as trivalent, with their 4f electrons held in the core, so those moments and levels are left out. Their PAW files are pslibrary's, regenerated with an added f projector that was set by agreement with VASP.", "The gap in r²SCAN+rVV10 is usually too narrow, but the 4f levels that are left out, above all Pr's and Tb's, can really lie inside a wide gap, and make the real one narrower still."], "caution": "Some of these results are doubtful; see the notes after them.", "structure": {"cell": {"a": 7.309, "b": 12.66, "c": 8.42, "beta": 106.81}, "sites": [["Cs", "2a", 0, 0, 0], ["Cs", "4g", 0, 0.3327, 0], ["Pr", "4h", 0, 0.1667, 0.5], ["Pm", "2d", 0, 0.5, 0.5], ["S", "4i", 0.2336, 0, 0.6893], ["S", "8j", 0.2278, 0.3352, 0.6891]], "relaxed_in": "r²SCAN+rVV10", "starting_structure": "a calculated one from the Alexandria database"}, "values": {"host_band_gap_eV": 3.0, "stable_charges": [1, 0], "transition_levels": [{"charges": "+1/0", "above_valence_band_eV": 2.96, "below_conduction_band_eV": 0.04, "kind": "shallow donor"}]}, "ground_state": {"method": "r²SCAN+rVV10", "program": "our DFT code", "energy_above_hull_meV_per_atom": 3, "magnetic_order_without_4f_moments": "none"}, "notes_on_the_results": {"notes": ["VASP then ran HSE06 on two of the defect's structures and on the perfect cell, with the atoms held. Those are the states that were stable in r²SCAN or might become so, and the hybrid hasn't tested any other charge. The valence-band top is the perfect cell's highest level, moved by r²SCAN's step from its k-point to the true top, and the gap of 3.0 eV is HSE06's by our DFT code. The 4f electrons of Pr and Pm are held in the core, so any band edge, level or trapping that they would bring is left out.", "As the Fermi level rises through the gap, the defect's charge goes from +1 to 0. (+1/0) is shallow: no deeper state of its electron was found, and a hydrogen-like model with a calculated band mass of 0.5 free-electron masses binds it by roughly 0.045 eV. No negative state was found to be stable in the gap.", "Counting from the valence-band top, the study from r²SCAN+rVV10's energies, in the same gap, has (+1/0) shallow, about 0.045 eV from the conduction-band bottom by a hydrogen-like model.", "At a charge of +1, it has 6 S at 3.30 to 3.34 Å and 6 Cs at 4.31 to 4.35 Å, where Cs had 6 S at 3.49 Å and 6 Cs at 4.22 Å.", "In HSE06 some of the charge is in a band at a charge of 0, so that state is left out.", "At a charge of −1 the extra electrons spread widely from each of the search's usual starting structures that settled in PBEsol, whose conduction band lies too low. So four distorted starting structures were relaxed again at a k-point where that band lies 0.32 eV higher. None gave a settled structure with those electrons localised in the gap. A DX centre isn't ruled out.", "These further numbers aren't settled. A state at a charge of 0 isn't counted, since some of the charge is in a band. If it is counted, then by HSE06's own states, at +1 and 0, (+1/0) lies 0.01 eV below the conduction-band bottom. The energy of so spread an electron depends on the cell. At its one k-point, the perfect crystal's lowest empty level lies 0.21 eV above the conduction-band bottom, and the electron gains up to 0.09 eV by exchange with itself.", "A shallow level's depth isn't the hybrid's own, since the model takes its mass and permittivity from the study in r²SCAN. HSE06 often makes so wide a gap too narrow, by a few tenths of an eV or, in the widest, by over 2 eV, so levels may lie further from one edge or both than is given, and one just inside the true gap may be missed."], "on_the_method": {"known_error": "Twenty donors' levels were 0.13 eV from measured ones on average, but the eight deeper than 0.1 eV were 0.3 off and the worst 1.2."}}, "run_times": {"this_property": ["Our DFT code, r²SCAN single point, 2 runs (12 atoms): 15 s (30 k-points) and 28 s (100 k-points) on 4 vCPUs (Intel Xeon).", "Our DFT code, r²SCAN single point with band energies, 2 runs (12 atoms, 30 k-points): 12 s (bands at 77 k-points) and 14 s (bands at 51 k-points) on 16 vCPUs (Intel Xeon).", "Our DFT code, r²SCAN single point with band energies, 2 runs (12 atoms): 18 s (48 k-points, bands at 4 k-points) and 29 s (30 k-points, bands at 36 k-points) on 4 vCPUs (Intel Xeon).", "Our DFT code, HSE06 single point with band energies (12 atoms, 30 k-points, bands at 5 k-points): 2.4 min on 16 vCPUs (AMD EPYC).", "Our DFT code, r²SCAN DFPT Γ-point phonons, permittivity and Born charges with their ground state (12 atoms, 45 k-points, 288-point k-mesh for the field's response in a reduced basis, 336-point k-mesh for the sum of the electric susceptibility): 4.1 min on 16 vCPUs (AMD EPYC).", "pydefect, finite-size charge corrections, 11 runs: 1 to 2 s each on 4 vCPUs (AMD EPYC), summing to 13 s.", "Its runs, timed or not, include those on the perfect crystal, and the semilocal search for the defect's structures."]}}